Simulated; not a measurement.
{"fragment": "CH2OH", "formula": "CH3O", "face": "IrSi(011)", "about": "Part of a network of reactions for the thermal atomic layer deposition of IrSi on itself. The slab was cut from the crystal at rev-vdW-DF2's lattice (a = 5.556, b = 3.295, c = 6.265 Å), and is 7.4 Å thick, with its lowest 50% of atoms held and Si outermost. In rev-vdW-DF2 it had the lowest surface energy, by only 1 to 3%, of 38 endings of 9 low-index faces that aren't polar, each in its smallest cell, at chemical potentials midway between those of the film's equilibria with its two neighbouring solids. In rev-vdW-DF2's tests of this slab with Cl, CO and an adatom, a finer k-mesh than the energies' moved an energy of adsorption by up to 0.03 eV (1.6%), and more held layers by 0.07 eV (4.1%), where the percentages are of those energies' mean size.", "method": "Plane-wave PAW DFT. rev-vdW-DF2 made the structures and vibrations, from starts that learned potentials proposed, and r²SCAN+rVV10, optB88-vdW and RPBE are single points on those structures. optB88-vdW is close kin to rev-vdW-DF2, so their agreement shows little, and RPBE has no dispersion, so it binds large fragments too weakly. A star marks what is adsorbed. Each fragment is alone in its cell on a clean face, where a film that grows is crowded and rough. Energies are electronic, with no zero-point energy unless they say so. The slab is Ir48Si48, with its lowest 48 atoms held, in a cell of 1.57 nm² by 22.5 Å, with a dipole correction. Its k-mesh is 2×2 shifted for structures and 2×2 shifted for energies, which are extrapolated from a Gaussian smearing of 0.2 eV. Each energy had a search for lower electronic states. rev-vdW-DF2's also tested for a magnet, and the other methods have spin only where it found one. Free molecules and solids were relaxed in rev-vdW-DF2 too, in cells and meshes of their own, and each method has one cutoff for them and the slab. Atoms count as bonded within 1.22 times the sum of their covalent radii plus 0.1 Å, and hollows of different stacking aren't told apart. Wavenumbers are with the slab held still, so by the reduced mass the stretch of a bond to one of its atoms is too low, by up to about half where that atom is much the lighter.", "search": "The learned potential PET-MAD relaxed 40 starts, which were made by docking it at random sites. It then tried 16 changes to the lowest. Another learned potential relaxed 96 more starts. DFT relaxed 5 of the proposed structures.", "known_errors": ["Against 9 binding energies of H, O and small molecules on Ru, Rh and Ir, derived from measurements, the mean absolute error was 0.33 eV (29% of the mean size) in rev-vdW-DF2, 0.49 (43%) in r²SCAN+rVV10, 0.33 (29%) in optB88-vdW and 0.29 (25%) in RPBE. In rev-vdW-DF2, all of them were too strong. RPBE's error is mostly that of NH₃ and two alkanes, which it binds too weakly or not at all. In rev-vdW-DF2, 7 differences between them of over 0.2 eV (0.61 on average) were 25% off, and 100% had the right sign. So rev-vdW-DF2 missed our pass mark (0.2 eV and 25%, with differences under 50% off and 85% right in sign). Trends between faces are barely tested. No measured case had a halogen, a precursor or a large ligand, or was on Mo or a compound.", "A random 75 early fragments were searched again, about three times as hard and from another seed. In rev-vdW-DF2 that found a state over 0.1 eV lower (3% of a mean formation energy) in 6 of them, by at most 0.8 eV. The larger ones among them had had about 50 to 65 starts on PET-MAD, where later ones have 112."], "formation_energy_eV": {"reaction": "CH4(g) + H2O(g) → CH2OH* + 1.5 H2(g)", "rev-vdW-DF2": 0.8, "r²SCAN+rVV10": 0.69, "optB88-vdW": 0.83, "RPBE": 1.6, "range": "0.91 eV, 93% of their mean size (0.14 eV without RPBE)", "signs": "agree"}, "in_rev-vdW-DF2": {"bonded": "C to 1 Ir; O to 1 Si", "bonds_to_the_slab_Å": {"C1–Ir(s)": [2.1], "O4–Si(s)": [1.86]}, "own_bonds_Å": {"C1–H2": 1.09, "C1–H3": 1.1, "C1–O4": 1.56, "O4–H5": 0.98}, "bader_charge_e": -0.35, "bader_charges_e": {"C1": 0.16, "H2": 0.05, "H3": 0.03, "O4": -1.17, "H5": 0.59}, "work_function_eV": {"clean": 4.95, "with_it": 4.5}, "d_band_centre_of_the_bonded_atoms_when_clean_eV": -2.08, "largest_move_of_a_slab_atom_Å": 0.22, "poses_and_their_eV_above_it_on_the_structures_mesh": [["C to 1 Ir; O to 1 Si", 0.0], ["C to 1 Si", 0.0], ["C to 1 Si", 0.04], ["C to 1 Ir; O to 1 Si", 0.14], ["C to 1 Ir; O to 1 Si", 0.2]], "structure_Å": "C1 0.00 0.00 1.42; H2 0.09 0.84 2.12; H3 0.72 -0.79 1.68; O4 -1.39 -0.61 1.78; H5 -1.28 -1.52 2.15; Ir(s) -0.05 0.52 -0.61; Si(s) -2.06 -0.65 0.04"}, "run_times": ["a search for a fragment's poses with the learned potential PET-MAD (101 atoms): 125 s on 16 vCPUs (AMD EPYC).", "relaxations with a learned potential, and not DFT (101 atoms): 17 s on one shared H100.", "rev-vdW-DF2 relaxation of a slab, 6 runs (96 to 101 atoms): 55 to 418 s each on 16 vCPUs (AMD EPYC, Intel Xeon).", "rev-vdW-DF2 single point on a slab, with a search for lower electronic states, 4 runs (96 to 101 atoms): 24 to 755 s each on 16 vCPUs (AMD EPYC, Intel Xeon).", "r²SCAN+rVV10 single point on a slab, with a search for lower electronic states, 2 runs (96 to 101 atoms): 126 to 164 s each on 16 vCPUs (AMD EPYC).", "optB88-vdW single point on a slab, with a search for lower electronic states, 2 runs (96 to 101 atoms): 24 to 55 s each on 16 vCPUs (AMD EPYC).", "RPBE single point on a slab, with a search for lower electronic states, 2 runs (96 to 101 atoms): 22 to 24 s each on 16 vCPUs (AMD EPYC).", "rev-vdW-DF2 force constants of an adsorbate by finite differences in the DFT code (101 atoms): 597 s on 16 vCPUs (AMD EPYC)."]}